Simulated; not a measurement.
{"subject": "A step of wet etching: the Si–Sb bond of SiF₃–SbH₂, attacked in water by H₂O₂, as an oxidant, with 3 further water molecules", "context": "The cluster is a free molecule that stands for one site of antimony-doped silicon, with no lattice to hold it. The etchant is met in peroxide baths. Clusters and etchants are crossed systematically, so this needn't be a workable etch, and one step's rate isn't a film's etch rate.", "cluster_smiles": "F[Si:1](F)(F)[SbH2:2]", "etchant_smiles": "[OH:3][OH:4]", "numbered_atoms": "1 is the centre, 2 leaves it, and 3 or an atom like it attacks, and parts from 4. Protons on N, O, S and halogens are free to move, so the names are of the starting forms.", "total_charge": 0, "method": {"search": "A learned potential (OrbMol-v2), with a correction for the solvent that we fitted to DFT, searched at random for the complexes, intermediates and saddles, with protons passing directly or by way of the other molecules. It kept only paths on which the named etchant breaks the named bond, though a water may bind the centre too, and which leave the cluster's other bonds whole. So an attack by another of the molecules, on another bond or on a capping group may be faster. Most of that search ran on a quicker network that we taught to copy the potential, which then refined the lowest. All structures are closed shells, so no path by way of radicals, or of the solid's own electrons and holes, was searched.", "structures_and_vibrations": "B3LYP-D4 in PySCF, in a C-PCM continuum of water with SMD's radii (but at least 2 Å for metals), then converged the lowest candidates, followed each saddle downhill to both its ends by relaxations in short steps, and gave the vibrations, by differences of its forces. Its basis is def2-SVP on H to F, and def2-TZVP on heavier atoms without the main groups' f functions, with diffuse functions on N, chalcogens and halogens. Every structure, vibration and energy here is from DFT or beyond. ", "energies": "Final energies are single points by PySCF, in the def2-TZVPD basis with density fitting, in SMD's continuum of water at 25 °C, with SMD18's radii for Br and I and at least 2 Å for each metal. Elements past Kr have def2's scalar-relativistic core potentials, and there is no other relativity, no spin–orbit coupling and no counterpoise correction. The second continuum is C-PCM, with 1.2 times the van der Waals radii (1.32 Å for H, and at least 2.4 Å for metals) and no surface tensions. The values in a vacuum are on the same structures. There most ions with two or more negative charges don't bind their last electrons, which only the basis holds in. CCSD(T) is a composite estimate of its basis limit in a vacuum, with ωB97M-V's solvation energy added: Hartree–Fock in quadruple zeta, MP2's correlation extrapolated from triple and quadruple zeta (both by PySCF), and Psi4's DLPNO-CCSD(T) less its local MP2 in triple zeta, with its normal cut-offs, but for a tight one on pairs and looser ones on triples. The bases are jun-cc-pV(n+d)Z for H, B to F and Al to Cl, cc-pwCVnZ for the d block, and aug-cc-pwCVnZ less its highest diffuse shell for the heavier p block, with core potentials from Cu on. The d block's outer cores and the heavier p block's d shells are correlated, and other cores are frozen. On 14 small reactions of ours, the local approximation was 0.014 eV (0.6% of their mean size) from canonical CCSD(T) on average, and at most 0.04 eV (3%), and bound every complex a little too weakly.", "charges_and_bond_orders": "Charges, Wiberg's bond orders (both in intrinsic atomic orbitals) and frontier levels are ωB97M-V's in SMD. Atoms are numbered by their lines in that point's own structure, and angles are in degrees.", "free_energies": "A free energy adds to each method's energy the zero-point and thermal terms of a rigid rotor and harmonic oscillator, with Grimme's free-rotor entropy for soft modes, at 1 mol/L. Each state is the lowest arrangement that was found for it, with no symmetry number or entropy of conformers, so values are for one bond. Changes of conformer and of hydrogen bonds, the moves of protons away from an intermediate's centre or within the reactants' and products' complexes, and a metal's uptake of water are all taken to be fast.", "barriers_and_rates": "The barrier is the largest rise in free energy along the path, from the separate reactants, their complex, or any intermediate that is reached before that rise's top. B3LYP-D4, with estimated thermal terms, judges which minima off the path are so reached. But where such a minimum seemed deep enough to raise the barrier, and its way in lay within about 30 kJ/mol of that top, ωB97M-V at 25 °C settles it for all methods. Every method's barrier is along the path that is lowest by ωB97M-V, which needn't be its own lowest. Rates are Eyring's, with no tunnelling or recrossing. The continuum is that of pure water at 25 °C at every temperature, which is a rough stand-in for a hot or concentrated bath, and its own entropy is counted in the energy. Bringing molecules together costs a gas's entropy here, so a barrier from the separate reactants probably grows too fast with temperature, by roughly 15 kJ/mol in 100 K, and these rates give no reliable activation energy."}, "known_errors": "These calculations missed their check against measurements, in every method. On 31 measured rates of molecules in water, ωB97M-V's barriers are 13 kJ/mol (17%) off on average, which is over a hundredfold in rate. It orders 49 of 53 clearly different pairs of molecules' rates rightly, but its differences are about as far off as the measured ones are large. Against 19 etch rates of Si, Ge and their compounds, each taken as one site's barrier, it's 27 kJ/mol (30%) off, and orders only 16 of 21 clear pairs rightly, so it doesn't predict selectivities. Its 22 activation energies are 30 kJ/mol (51%) too low on average. No molecule tested an oxidation, fluoride's attack on Si, or any bond of Si or Ge but Si–O, and nothing tested HfO₂, ZrO₂, a low-k film or any III–V compound but AlN. In our oxidations by peroxides, ωB97M-V is on average 14 kJ/mol (about 12% of the barrier) above CCSD(T) at 100 highest saddles whose O–O is over 1.7 Å, by up to 49, but on average level with it at 292 shorter ones. So a barrier with a long O–O is probably too high, and its choice between two mechanisms with unlike O–O lengths is unreliable. The products' complex is the lowest oxidised form that was found, which may lie further steps beyond the last saddle. In our own tests, three new searches in place of the one, with an earlier and less thorough way of following them up, moved 102 barriers by 4 kJ/mol (6%) on average, 13 of them by over 10, and by at most 26. Converging and vibrating the structures again in a triple-zeta basis on every atom moved 21 smaller cases' barriers by 1.2 kJ/mol (1.4%) on average, and by at most 4. The forces leave out the grid's response. Adding it, on a finer grid, moved 34 structures' free energies by 0.3 kJ/mol on average (0.4% of a typical barrier), and by at most 3.", "separate_reactants": {"about": "The zero of every level is the cluster alone at 1 mol/L, and the etchant together with its waters at 1 mol/L, each in the continuum.", "cluster": {"centre": "Si2", "centre's_charge": 1.63, "centre's_neighbours": [{"atoms": "Si2–Sb5", "group": "SbH₂, which leaves", "length_ang": 2.571, "bond_order": 0.98, "charge": 0.29}, {"atoms": "Si2–F1", "group": "F", "length_ang": 1.61, "bond_order": 0.63, "charge": -0.58, "hydrogen_bonds_accepted": 0, "angle_from_the_leaving_atom": 114}, {"atoms": "Si2–F3", "group": "F", "length_ang": 1.61, "bond_order": 0.63, "charge": -0.58, "hydrogen_bonds_accepted": 0, "angle_from_the_leaving_atom": 117}, {"atoms": "Si2–F4", "group": "F", "length_ang": 1.61, "bond_order": 0.63, "charge": -0.58, "hydrogen_bonds_accepted": 0, "angle_from_the_leaving_atom": 113}], "highest_filled_eV": -9.623, "lowest_empty_eV": 0.764}, "etchant_with_its_waters": {"molecules": "H₂O₂ + 3 H₂O", "highest_filled_eV": -10.452}}, "mechanism": "oxidation in several steps", "lowest_path_found": [{"point": "the reactants' complex", "molecules": "SbSiH₂F₃ + H₂O₂ + 3 H₂O", "free_energy_at_25_C_kJ_per_mol": {"ωB97M-V": 29.9, "PBE0-D3(BJ)": 32.2, "r²SCAN-D4": 29.0, "LC-ωPBE-D3(BJ)": 31.0, "ωB97M-V in C-PCM": 33.1}, "energy_without_thermal_terms_by_ωB97M-V_kJ_per_mol": -22.3, "centre": "Si2", "centre's_charge": 1.61, "centre's_neighbours": [{"atoms": "Si2–Sb5", "group": "SbH₂, which leaves", "length_ang": 2.572, "bond_order": 0.97, "charge": 0.26}, {"atoms": "Si2–F1", "group": "F", "length_ang": 1.61, "bond_order": 0.63, "charge": -0.58, "hydrogen_bonds_accepted": 0, "angle_from_the_leaving_atom": 119}, {"atoms": "Si2–F3", "group": "F", "length_ang": 1.621, "bond_order": 0.62, "charge": -0.59, "hydrogen_bonds_accepted": 0, "angle_from_the_leaving_atom": 110}, {"atoms": "Si2–F4", "group": "F", "length_ang": 1.61, "bond_order": 0.63, "charge": -0.58, "hydrogen_bonds_accepted": 0, "angle_from_the_leaving_atom": 116}]}, {"point": "saddle 1", "what": "Between the two ends of its descents, Si2–O7 forms and H14 moves from O7 to O8.", "unstable_mode_per_cm": "420i", "that_mode_mostly_changes": ["O8–H14", "O7–H14"], "free_energy_at_25_C_kJ_per_mol": {"ωB97M-V": 38.0, "PBE0-D3(BJ)": 35.2, "r²SCAN-D4": 24.0, "LC-ωPBE-D3(BJ)": 35.1, "ωB97M-V in C-PCM": 32.7}, "energy_without_thermal_terms_by_ωB97M-V_kJ_per_mol": -14.4, "centre": "Si2", "centre's_charge": 1.61, "centre's_neighbours": [{"atoms": "Si2–Sb5", "group": "SbH₂, which leaves", "length_ang": 2.593, "bond_order": 0.93, "charge": 0.15}, {"atoms": "Si2–F1", "group": "F", "length_ang": 1.639, "bond_order": 0.59, "charge": -0.6, "hydrogen_bonds_accepted": 0, "angle_from_the_leaving_atom": 130}, {"atoms": "Si2–F3", "group": "F", "length_ang": 1.645, "bond_order": 0.58, "charge": -0.6, "hydrogen_bonds_accepted": 0, "angle_from_the_leaving_atom": 119}, {"atoms": "Si2–F4", "group": "F", "length_ang": 1.682, "bond_order": 0.53, "charge": -0.64, "hydrogen_bonds_accepted": 0, "angle_from_the_leaving_atom": 94}, {"atoms": "Si2–O7", "group": "OH(O)", "length_ang": 1.916, "bond_order": 0.41, "charge": -0.44, "hydrogen_bonds_accepted": 0, "angle_from_the_leaving_atom": 91}], "other_changing_bonds": [{"atoms": "O7–H14", "length_ang": 1.203, "bond_order": 0.42}, {"atoms": "O8–H14", "length_ang": 1.209, "bond_order": 0.41}]}, {"point": "intermediate 1", "what": "an adduct", "molecules": "SbSiH₃O₂F₃⁻ + H₃O⁺ + 2 H₂O", "free_energy_at_25_C_kJ_per_mol": {"ωB97M-V": 33.9, "PBE0-D3(BJ)": 30.4, "r²SCAN-D4": 17.2, "LC-ωPBE-D3(BJ)": 33.2, "ωB97M-V in C-PCM": 40.5}, "energy_without_thermal_terms_by_ωB97M-V_kJ_per_mol": -21.8, "centre": "Si2", "centre's_charge": 1.64, "centre's_neighbours": [{"atoms": "Si2–Sb5", "group": "SbH₂, which leaves", "length_ang": 2.619, "bond_order": 0.87, "charge": 0.1}, {"atoms": "Si2–F1", "group": "F", "length_ang": 1.694, "bond_order": 0.51, "charge": -0.64, "hydrogen_bonds_accepted": 0, "angle_from_the_leaving_atom": 89}, {"atoms": "Si2–F3", "group": "F", "length_ang": 1.656, "bond_order": 0.56, "charge": -0.59, "hydrogen_bonds_accepted": 1, "angle_from_the_leaving_atom": 122}, {"atoms": "Si2–F4", "group": "F", "length_ang": 1.641, "bond_order": 0.59, "charge": -0.6, "hydrogen_bonds_accepted": 0, "angle_from_the_leaving_atom": 130}, {"atoms": "Si2–O7", "group": "O(O)", "length_ang": 1.796, "bond_order": 0.52, "charge": -0.53, "hydrogen_bonds_accepted": 1, "angle_from_the_leaving_atom": 86}], "imaginary_modes_counted_as_real_per_cm": ["11i"]}, {"point": "saddle 2", "what": "Between the two ends of its descents, Sb5–O6 forms, Si2–Sb5 breaks, O6–O7 breaks and H19 moves from O10 to O7.", "unstable_mode_per_cm": "432i", "that_mode_mostly_changes": ["O6–O7", "Sb5–O6"], "free_energy_at_25_C_kJ_per_mol": {"ωB97M-V": 60.1, "PBE0-D3(BJ)": 42.9, "r²SCAN-D4": 6.9, "LC-ωPBE-D3(BJ)": 75.6, "ωB97M-V in C-PCM": 61.1}, "energy_without_thermal_terms_by_ωB97M-V_kJ_per_mol": 7.1, "centre": "Si2", "centre's_charge": 1.73, "centre's_neighbours": [{"atoms": "Si2–Sb5", "group": "SbH₂, which leaves", "length_ang": 2.703, "bond_order": 0.7, "charge": 0.16}, {"atoms": "Si2–F1", "group": "F", "length_ang": 1.632, "bond_order": 0.59, "charge": -0.6, "hydrogen_bonds_accepted": 0, "angle_from_the_leaving_atom": 120}, {"atoms": "Si2–F3", "group": "F", "length_ang": 1.674, "bond_order": 0.53, "charge": -0.62, "hydrogen_bonds_accepted": 0, "angle_from_the_leaving_atom": 85}, {"atoms": "Si2–F4", "group": "F", "length_ang": 1.652, "bond_order": 0.57, "charge": -0.58, "hydrogen_bonds_accepted": 1, "angle_from_the_leaving_atom": 135}, {"atoms": "Si2–O6", "group": "O(O)", "length_ang": 1.694, "bond_order": 0.66, "charge": -0.59, "hydrogen_bonds_accepted": 0, "angle_from_the_leaving_atom": 77}], "other_changing_bonds": [{"atoms": "Sb5–O6", "length_ang": 2.848, "bond_order": 0.15}, {"atoms": "O6–O7", "length_ang": 1.641, "bond_order": 0.79}, {"atoms": "O7–H19", "length_ang": 1.511, "bond_order": 0.19}, {"atoms": "O10–H19", "length_ang": 1.035, "bond_order": 0.64}], "other_imaginary_modes_counted_as_real_per_cm": ["24i"]}, {"point": "the products' complex", "molecules": "SbSiH₄O₂F₃ + 3 H₂O", "free_energy_at_25_C_kJ_per_mol": {"ωB97M-V": -420.4, "PBE0-D3(BJ)": -400.5, "r²SCAN-D4": -420.3, "LC-ωPBE-D3(BJ)": -418.1, "ωB97M-V in C-PCM": -413.4}, "energy_without_thermal_terms_by_ωB97M-V_kJ_per_mol": -482.8, "centre": "Si2", "centre's_charge": 2.01, "centre's_neighbours": [{"atoms": "Si2–Sb5", "group": "SbH₂(O), which leaves", "length_ang": 3.442, "bond_order": 0, "charge": 0.89}, {"atoms": "Si2–F1", "group": "F", "length_ang": 1.703, "bond_order": 0.5, "charge": -0.64, "hydrogen_bonds_accepted": 0}, {"atoms": "Si2–F3", "group": "F", "length_ang": 1.634, "bond_order": 0.6, "charge": -0.6, "hydrogen_bonds_accepted": 0}, {"atoms": "Si2–F4", "group": "F", "length_ang": 1.677, "bond_order": 0.52, "charge": -0.64, "hydrogen_bonds_accepted": 0}, {"atoms": "Si2–O6", "group": "OH(Sb)", "length_ang": 1.706, "bond_order": 0.6, "charge": -0.83, "hydrogen_bonds_accepted": 0}, {"atoms": "Si2–O7", "group": "OH", "length_ang": 1.665, "bond_order": 0.7, "charge": -0.88, "hydrogen_bonds_accepted": 1}]}], "barrier": {"at_25_C_kJ_per_mol": {"ωB97M-V": 60.1, "PBE0-D3(BJ)": 42.9, "r²SCAN-D4": 29.0, "LC-ωPBE-D3(BJ)": 75.6, "ωB97M-V in C-PCM": 61.1}, "range_over_the_methods_kJ_per_mol": 46.6, "that_range_as_percent_of_ωB97M-V's_barrier": 78, "by_ωB97M-V_it_runs": "from the separate reactants to saddle 2", "its_parts_by_ωB97M-V_kJ_per_mol": {"energy_in_a_vacuum": -18.2, "the_continuum": 25.3, "zero_point_energy": -0.5, "thermal_enthalpy": -0.8, "minus_T_times_entropy": 54.3}, "the_same_rise_by_the_structures'_B3LYP-D4_kJ_per_mol": 40.3}, "rates": [{"celsius": 25, "barrier_by_ωB97M-V_kJ_per_mol": 60.1, "log10_of_the_rate_per_second_with_1_mol_per_L_of_etchant": {"ωB97M-V": 2.3, "PBE0-D3(BJ)": 5.3, "r²SCAN-D4": 7.7, "LC-ωPBE-D3(BJ)": -0.5, "ωB97M-V in C-PCM": 2.1}, "log10_of_the_dilute_rate_constant_from_the_separate_reactants_by_ωB97M-V_L_per_mol_s": 2.3}, {"celsius": 80, "barrier_by_ωB97M-V_kJ_per_mol": 70.7, "log10_of_the_rate_per_second_with_1_mol_per_L_of_etchant": {"ωB97M-V": 2.4, "PBE0-D3(BJ)": 4.9, "r²SCAN-D4": 7.2, "LC-ωPBE-D3(BJ)": 0.1, "ωB97M-V in C-PCM": 2.3}}], "net_reaction": {"about": "That bond's reaction with the neutral reagent, between separate molecules in the continuum with no explicit water, each at 1 mol/L but for water, which is pure. The path's own products may differ from these, as by taking up water. Against eight measured equilibria, ωB97M-V's net reactions are 28 kJ/mol (109%) too favourable for the four in which HF replaces a borate's OH, and 6 (47%) off on average for the rest.", "smiles": "F[Si](F)(F)[SbH2] + OO >> F[Si](F)(F)[O][SbH2] + O", "free_energy_at_25_C_kJ_per_mol": {"ωB97M-V": -432.7, "PBE0-D3(BJ)": -412.7, "r²SCAN-D4": -426.7, "LC-ωPBE-D3(BJ)": -428.0, "CCSD(T)": -445.4, "ωB97M-V in C-PCM": -426.8}, "energy_without_thermal_terms_by_ωB97M-V_kJ_per_mol": -448.2}, "starts_in_the_search": 7523, "series": ["SiF₃ bound to a dopant, in which what changes is the group that leaves", "SiF₃–SbH₂ with each etchant"], "structures_ang": {"the separate cluster": ["F -0.429 0.576 -2.085", "Si 0.267 -0.113 -0.807", "F -0.232 -1.643 -0.877", "F 1.824 -0.198 -1.206", "Sb -0.158 1.145 1.396", "H -1.738 0.472 1.376", "H 0.466 -0.238 2.202"], "the reactants' complex": ["F 2.754 -1.612 -1.567", "Si 2.072 -0.170 -1.788", "F 2.820 0.357 -3.125", "F 2.713 0.788 -0.665", "Sb -0.480 -0.039 -2.079", "O 1.212 -0.274 1.859", "O 1.037 -1.118 0.704", "O -1.508 -1.839 1.112", "O -2.511 0.693 1.314", "O -0.064 2.004 1.028", "H -0.543 -1.745 -1.924", "H -0.251 -0.165 -3.780", "H 0.818 0.586 1.563", "H 0.098 -1.447 0.818", "H -1.871 -2.230 0.302", "H -1.939 -0.950 1.183", "H -1.691 1.233 1.251", "H -2.874 0.887 2.192", "H 0.081 2.217 0.092", "H 0.128 2.825 1.510"], "saddle 1": ["F 1.467 -1.762 -1.461", "Si 1.399 -0.124 -1.454", "F -0.140 0.386 -1.729", "F 1.791 -0.034 -3.087", "Sb 3.179 1.625 -0.751", "O 0.733 0.786 1.145", "O 0.927 -0.411 0.380", "O -0.711 -2.026 1.108", "O -2.965 -0.740 1.082", "O -1.721 1.571 0.282", "H 4.340 0.926 -1.808", "H 3.735 0.679 0.565", "H -0.169 1.105 0.867", "H 0.112 -1.217 0.748", "H -1.622 -1.572 1.117", "H -0.520 -2.301 2.020", "H -3.576 -1.057 0.399", "H -2.652 0.142 0.768", "H -1.565 1.558 -0.678", "H -2.040 2.465 0.487"], "intermediate 1": ["F 3.295 0.246 -0.970", "Si 1.639 0.005 -1.236", "F 1.713 -1.480 -0.507", "F 1.885 -0.195 -2.845", "Sb 1.159 2.185 0.134", "O -0.596 -1.332 -2.135", "O -0.141 -0.121 -1.438", "O -1.586 -0.496 0.656", "O -1.735 1.418 2.378", "O -0.037 -2.338 1.540", "H -0.220 2.670 -0.764", "H 2.204 3.084 -0.891", "H -0.875 -0.964 -2.992", "H -2.396 2.082 2.123", "H -1.624 0.285 1.313", "H -1.043 -0.227 -0.168", "H 0.672 -2.236 0.877", "H -0.896 1.908 2.425", "H -1.041 -1.255 1.081", "H -0.377 -3.239 1.416"], "saddle 2": ["F -1.067 0.039 -3.307", "Si -1.174 0.555 -1.763", "F -2.661 1.297 -1.963", "F -1.858 -0.707 -0.944", "Sb -0.301 3.025 -1.098", "O 0.419 0.275 -1.259", "O 0.933 -1.279 -1.386", "O -1.423 -1.813 1.593", "O 1.535 0.899 1.963", "O 1.091 -1.508 1.138", "H 1.151 2.698 -0.239", "H -1.225 2.953 0.351", "H 0.113 -1.685 1.384", "H 1.782 -1.107 -1.829", "H -1.761 -1.482 0.738", "H 1.286 1.511 1.245", "H 1.307 -0.567 1.474", "H 2.468 1.096 2.147", "H 1.106 -1.462 0.104", "H -1.720 -2.736 1.649"], "the products' complex": ["F -0.808 1.368 -2.625", "Si -1.289 0.355 -1.342", "F -2.540 -0.178 -2.248", "F -1.700 -0.708 -0.112", "Sb 1.767 0.026 -2.890", "O 0.219 -0.429 -1.491", "O -1.507 1.647 -0.316", "O -0.759 1.411 2.325", "O 0.948 -2.124 0.221", "O 0.343 -1.075 2.612", "H 2.242 1.392 -1.963", "H 2.798 -0.991 -1.961", "H 0.495 -1.144 -0.778", "H -1.321 2.517 -0.699", "H -1.557 1.499 2.868", "H -1.070 1.514 1.395", "H 0.767 -1.739 1.125", "H 1.912 -2.209 0.160", "H -0.047 -0.168 2.520", "H 1.107 -0.965 3.199"]}, "run_times": ["search by a learned potential (OrbMol-v2) plus a model of solvation, 2 runs (13 to 20 atoms): 121 to 1,002 s each on 16 vCPUs (AMD EPYC).", "convergence of saddles, with the descents to their ends, by B3LYP-D4 in C-PCM water, in PySCF, 2 runs (20 atoms): 338 to 691 s each on 8 vCPUs (AMD EPYC).", "relaxation of the lowest candidates by B3LYP-D4 in C-PCM water, in PySCF, 3 runs (20 atoms): 228 to 421 s each on 8 vCPUs (Intel Xeon).", "vibrations by B3LYP-D4 in C-PCM water, in PySCF, 5 runs (20 atoms): 443 to 728 s each on 16 vCPUs (AMD EPYC, Intel Xeon).", "search by a learned potential (OrbMol-v2) plus a model of solvation, 4 runs (3 to 8 atoms): 10 to 158 s each on 4 vCPUs (AMD EPYC, Intel Xeon).", "relaxation of the lowest candidates by B3LYP-D4 in C-PCM water, in PySCF, 5 runs (3 to 13 atoms): 17 to 130 s each on 4 vCPUs (AMD EPYC, Intel Xeon).", "vibrations by B3LYP-D4 in C-PCM water, in PySCF, 5 runs (3 to 13 atoms): 7 to 184 s each on 4 vCPUs (AMD EPYC, Intel Xeon).", "def2-TZVPD single points in PySCF, in four functionals in SMD water, and in ωB97M-V also in C-PCM and a vacuum, 10 runs (3 to 20 atoms): 18 to 702 s each on 4 vCPUs (AMD EPYC, Intel Xeon)."]}